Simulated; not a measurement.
{"title": "A matched pair for the selective deposition of Ni: NiCp₂, with aniline as the inhibitor, on Ru(0001) and on SiO₂", "precursor": "NiCp₂ [bis(cyclopentadienyl)nickel]", "inhibitor": "aniline", "co-reactant": "H₂ [hydrogen]", "series": ["Selective deposition: NiCp₂ [bis(cyclopentadienyl)nickel], after aniline, on two surfaces. The first is each member in turn, and the second is amorphous SiO₂ with 4.1 OH per nm²", "Selective deposition: each precursor, after aniline, on two surfaces. The first is bare Ru(0001), and the second is amorphous SiO₂ with 4.1 OH per nm²"], "method": "Plane-wave PAW DFT, on periodic slabs. Learned potentials quenched any glass and proposed the poses and paths, and r²SCAN+rVV10 refined the lowest, so it gives the structures, bond lengths and charges. The other functionals' energies are single points on those structures, with hybrids only where the slab has a gap. A lower pose or path may exist, and only a few sorts of first reaction were searched. On a layer those were up to three sorts at what is left of the surface, and one attack on the inhibitor.", "known_errors": "Such calculations failed our test of whether they predict a measured selectivity. A kinetic rule, which we fixed beforehand, turned their energies into a call of growth on one surface, on the other, or with no selectivity. It was right for 22 of 50 published cases (44%), where always saying “no selectivity” is right for 25. Of the 25 selective cases it got 6 and had 3 backwards, and it called 9 of the other 25 selective. Where all the functionals agreed it was right for 19 of 38. On 24 further cases it got 11, as does that same guess. This tests the slabs, the energies and that rule together, and says nothing of any one energy's accuracy. The simpler comparisons of rates that are given here weren't tested themselves, and neither they nor the methods' agreement should be read as a forecast of whether or where a film grows. Each surface is one small, ideal patch, which is taken to stay as it is. A rate is that of the most reactive site that was found, however scarce, so a face with few such sites can seem as reactive as one with many. Steps, grain boundaries, dirt, later reactions, the precursor's decomposition in the gas and the growth of nuclei are left out, so a ratio of first steps' rates isn't a film's selectivity. This method's transition states missed our check against measurements: r²SCAN+rVV10 put 18 of 19, mostly of small molecules on silicon and metals, lower against the gas than experiments do, and was off by 0.38 eV on average (76% of their mean size, or 3.7 decades in a rate at 250 °C), and rev-vdW-DF2 by 0.30 eV (59%). A second check judged r²SCAN+rVV10's mean errors by pass marks that we fixed beforehand. Its measurements are mostly of small molecules, and its desorptions mostly of weakly bound ones, near 200 K. The 55 free-energy barriers to desorption from metals were 22% off, mostly too high, which passes, but is no better than guessing one value for all (rev-vdW-DF2 was 30% off, mostly too low, and misses). Without Au and Ag r²SCAN+rVV10's error is 32%, which would miss. The 31 on bare oxides and graphite were 18% off, which passes (rev-vdW-DF2 was 29% off, and misses). The 20 prefactors of desorption were 1.5 decades off, mostly too high, which only just passes, but is no better than guessing one value for all. The 16 free-energy barriers to a first reaction on metals were 26% off, mostly too low, which misses (rev-vdW-DF2 was 26% off, mostly too low, and misses). The 14 free-energy barriers to a layer's decomposition on metals were 51% off, mostly too high, which misses, and is no better than guessing one value for all (rev-vdW-DF2 was 50% off, and misses). The worst was four times too high, in a perfect layer that left its fragments no free site, and 3 more layers gave no value. The 10 chances that a precursor reacts at a collision were 4.2 decades off, too high in 8, which misses, and is no better than guessing one value for all (rev-vdW-DF2 was 4.0 decades off, too high in 8, and misses). About half of those references are our estimates from the dose that saturates a face, whereas the calculation is for its best site. The 12 chances that H₂ or CH₄ reacts at a collision with a metal were 1.6 decades off, too high in 12, which passes (rev-vdW-DF2 was 1.0 decades off, too high in 10, and passes). The 43 full layers' densities were 27% off, which misses. On metals the outcome was right for 42 of 43 molecules that react on heating, and 18 of 27 that leave whole, which misses. Another 5 of its slowest cases hadn't ended. No rate was checked for a precursor of Mo, Ru or Hf, on a native oxide, or for any precursor on a layer. The SiO₂ slab isn't in its lowest form. The values here count from the slab as it was prepared, unless they say otherwise.", "definitions": "Energies are electronic ones, in eV, with no zero-point term. A binding energy, a top and a reaction energy count from the surface and the molecule apart, and are negative where they lie lower. A reaction's top is its highest saddle, or what stands in for one, and its products may lie higher still. Its barrier is that top above the whole molecule's bound state, as it's given. No barrier was searched between that state and the gas or a path's start, so the desorption barrier is taken as the binding's size. A reaction's values are those of the site where its path was followed, and its product may lie lower at another. A table of the fastest reaction's rates takes each method's own fastest at each temperature. But on a layer each reaction's way in from the gas was followed too, and gives the top where it's the harder step. A layer's loss counts from the intact layer, with any co-reactant apart. It's that of one of the better-held molecules, so a weaker one may go sooner, and the last ones later. A method that has no value for it is given r²SCAN+rVV10's in the fates. Those and the uptakes are a freshly dosed layer's, before any co-reactant. A star marks what is bound to the surface, and ·H a molecule or ligand that has taken up a hydrogen.", "rates": {"about": "Rates are by transition-state theory, from each named method's energies on r²SCAN+rVV10's structures, with a value for each temperature. The spread is the range of the methods' logarithms. rev-vdW-DF2 and optB88-vdW are close kin, so their agreement shows little. Gases are ideal, with their translation, rigid rotation, symmetry number and spin. Calculated vibrations are r²SCAN+rVV10's harmonic ones, of the whole molecule and of the surface's light atoms that it engages. A small imaginary one counts as real, and any under 50 cm⁻¹ is raised to that. Estimated vibrations come from a rule of ours, which turns a gas's rigid motions into soft vibrations and is fitted to calculated ones, so their prefactors are only typical ones. On 919 calculated states, most of them outside that fit, it misses the free energy's thermal part by 12% on average (about 13-fold in a rate at 280 °C), and by far more with bulky ligands, so it's shifted to match a like calculated state where there is one. For a bulky precursor that is bonded or reacting on an insulator's layer, that shift instead comes from fits of ours to how tightly its structure is held, made on about 4,000 calculated states. With each face left out in turn, they miss those states' thermal part by 5% on average (about threefold in a rate at 250 °C). They're less sure in the most crowded states, and at a top that is no saddle. On a conductor's layer the same fits are used, and are less sure, since they were made on insulators. They're corrected there by half of their mean miss on the clean face, for that precursor or else for others. Every site is taken to cover 0.2 nm², to match the calculated one, to ignore its neighbours and to trap each molecule that strikes it while it's empty. Desorption follows from that by detailed balance. “At once” marks a constant over kT/h, about 10¹³ s⁻¹, where this theory fails and no spread is given. A reaction's rate is how fast an unreacted site is converted for good, if that were its only reaction. A product can fall back until its by-product leaves, or until a further step uses it up, which is assumed to take a second. Only the time that a site spends unreacted is counted, so a rate can exceed that step's. A layer's group that leaves as a molecule counts as lost only once it's in the gas. An H atom that splits off an arriving molecule on a metal is assumed not to return. The rate includes the wait for a molecule, so it can't exceed the collisions, and methods that all reach that limit may still differ on the barrier. Tunnelling, other conformers and a weakly bound molecule's free gliding are left out, so the spread isn't the whole error. These are single steps on an ideal face, and not rates of growth.", "celsius": [150, 250, 350], "pressures_Pa": {"precursor": 10, "inhibitor": 100, "co-reactant": 100}}, "surfaces": {"Ru(0001)": {"is": "bare Ru(0001)", "work_function_eV": {"r²SCAN+rVV10": 5.15}}, "SiO₂": {"is": "amorphous SiO₂ with 4.1 OH per nm²", "note": "This is one patch of 1.5 nm² of one glass, whose sites differ from each other and from other patches'. It has strained small rings, and hollows about 5 Å deep.", "slab's_band_edges_from_the_vacuum_eV": {"r²SCAN+rVV10": {"highest_filled": -8.15, "lowest_empty": -1.93}, "HSE06-D3(BJ)": {"highest_filled": -9.09, "lowest_empty": -1.75}}}}, "precursor_on_the_clean_surfaces": {"Ru(0001)": {"cell": "1.01 nm², 64 atoms before the gas, 3×3 k-points and 510 eV", "doubts": ["Some of these results are doubtful; see the notes after them."], "whole_molecule": {"held_by": "3 bonds between its Ni and the face's Ru and 8 bonds between its C and the face's Ru", "shortest_distances_Å": {"its Ni to the face's Ru": 2.39, "its C to the face's Ru": 2.12}, "its_most_stretched_bond": "Ni–C, by 98%", "bader_charge_of_the_bound_molecule_e": -0.76, "binding_energy_eV": {"r²SCAN+rVV10": -3.96, "rev-vdW-DF2": -3.86, "optB88-vdW": -3.54, "spread": "0.42 eV (11%)"}, "vibrations": "calculated", "desorption": {"log10_prefactor_per_second_at_250_C": 18.6, "log10_rate_constant_per_second": {"r²SCAN+rVV10": [-29.5, -20.2, -14.0], "rev-vdW-DF2": [-28.2, -19.2, -13.2], "optB88-vdW": [-24.5, -16.2, -10.6], "spread": [5.0, 4.0, 3.4]}}}, "fastest_reaction_by_r²SCAN+rVV10_at_250_C": {"equation": "NiCp₂ → C₁₀H₉Ni* + H*, by C–H scission", "doubts": ["Some of these results are doubtful; see the notes after them."], "sort": "scission of one of its C–H bonds", "lengths_at_its_top_Å": {"C–H, parting": 1.55}, "bader_charge_of_the_gas's_atoms_at_its_end_e": -1.27, "reaction_energy_eV": {"r²SCAN+rVV10": -4.43, "rev-vdW-DF2": -4.29, "optB88-vdW": -3.88, "spread": "0.55 eV (12%)"}, "vibrations": "calculated", "log10_prefactor_per_second_at_250_C": 12.2, "notes_on_the_results": {"doubts": ["On its path the molecule comes near its periodic image, so the values include that contact.", "Its reaction energy is that of a lower form of the product, to which no way was calculated."]}}, "other_reactions": [{"equation": "NiCp₂ → Ni(C₅H₅)* + C₅H₅*", "doubts": ["Some of these results are doubtful; see the notes after them."], "r²SCAN+rVV10": {"reaction_energy_eV": -4.19}, "notes_on_the_results": {"doubts": ["At 250 °C its product mostly falls back.", "One of its bonds parts where no saddle was located, so its saddle is that of another stage.", "On its path the molecule comes near its periodic image, so the values include that contact.", "Its reaction energy is that of a lower form of the product, to which no way was calculated."]}}], "notes_on_the_results": {"doubts": ["The bound molecule comes within 2.0 Å of its periodic image, so its energy includes that contact.", "The bound molecule has a bond far longer than in the gas (Ni–C, by 98%), so it's only loosely called whole. Its binding, and the barriers that count from it, are those of a molecule that has already opened or partly come apart."]}}, "SiO₂": {"cell": "1.45 nm², 101 atoms before the gas, 1×1 k-points and 540 eV", "whole_molecule": {"held_by": "no bond or hydrogen bond, going by distances", "shortest_distances_Å": {"its C to the face's H": 2.17}, "bader_charge_of_the_bound_molecule_e": 0.06, "binding_energy_eV": {"r²SCAN+rVV10": -0.85, "rev-vdW-DF2": -0.77, "optB88-vdW": -1.04, "HSE06-D3(BJ)": -0.94, "ωB97M-V": -0.88, "spread": "0.27 eV (32%)"}, "vibrations": "calculated", "desorption": {"log10_prefactor_per_second_at_250_C": 16.3, "log10_rate_constant_per_second": {"r²SCAN+rVV10": [7.5, 9.2, 10.3], "rev-vdW-DF2": [8.5, 10.0, 11.0], "optB88-vdW": [5.3, 7.4, 8.8], "HSE06-D3(BJ)": [6.5, 8.4, 9.7], "ωB97M-V": [7.2, 8.9, 10.1], "spread": [3.2, 2.6, 2.2]}}}, "fastest_reaction_by_r²SCAN+rVV10_at_250_C": {"equation": "O–H* + NiCp₂ → O–Ni(C₅H₅)* + CpH", "sort": "exchange of its C₅H₅ with the face's O–H", "lengths_at_its_top_Å": {"O–H, parting": 1.32, "H–C, forming": 1.31, "Ni–O, forming": 1.97}, "reaction_energy_with_the_by_product_in_the_gas_eV": {"r²SCAN+rVV10": 0.47, "rev-vdW-DF2": 0.4, "optB88-vdW": 0.2, "HSE06-D3(BJ)": 0.28, "spread": "0.27 eV (57%)"}, "the_same_with_the_product_settled_to_a_lower_form_which_the_rates_do_not_use_eV": {"r²SCAN+rVV10": 0.27, "rev-vdW-DF2": 0.2, "optB88-vdW": -0.03, "HSE06-D3(BJ)": 0.05, "spread": "0.30 eV (111%)"}, "desorption_barrier_of_the_by_product_eV": {"r²SCAN+rVV10": 0.8, "rev-vdW-DF2": 0.71, "optB88-vdW": 0.88, "HSE06-D3(BJ)": 0.71, "spread": "0.17 eV (21%)"}, "vibrations": "calculated", "log10_prefactor_per_second_at_250_C": 12.4}}}, "inhibitor_on_the_clean_surfaces": {"Ru(0001)": {"cell": "1.01 nm², 64 atoms before the gas, 3×3 k-points and 510 eV", "whole_molecule": {"held_by": "3 bonds between its C and the face's Ru and 1 bond between its N and the face's Ru", "shortest_distances_Å": {"its C to the face's Ru": 2.15, "its N to the face's Ru": 2.21}, "its_most_stretched_bond": "C–C, by 4%", "bader_charge_of_the_bound_molecule_e": -0.29, "binding_energy_eV": {"r²SCAN+rVV10": -3.48, "rev-vdW-DF2": -3.03, "optB88-vdW": -2.75, "spread": "0.73 eV (21%)"}, "vibrations": "calculated", "desorption": {"log10_prefactor_per_second_at_250_C": 19.0, "log10_rate_constant_per_second": {"r²SCAN+rVV10": [-22.2, -14.3, -8.9], "rev-vdW-DF2": [-16.8, -10.0, -5.3], "optB88-vdW": [-13.5, -7.2, -3.0], "spread": [8.7, 7.1, 5.9]}}}, "fastest_reaction_by_r²SCAN+rVV10_at_250_C": {"equation": "aniline → NHPh* + H*, by N–H scission", "doubts": ["Some of these results are doubtful; see the notes after them."], "sort": "scission of its N–H bond", "lengths_at_its_top_Å": {"N–H, parting": 1.45}, "bader_charge_of_the_gas's_atoms_at_its_end_e": -1.01, "reaction_energy_eV": {"r²SCAN+rVV10": -3.47, "rev-vdW-DF2": -3.03, "optB88-vdW": -2.73, "spread": "0.74 eV (21%)"}, "vibrations": "calculated and estimated", "log10_prefactor_per_second_at_250_C": 13.3, "notes_on_the_results": {"doubts": ["By r²SCAN+rVV10 at 250 °C its H could return within a second, so its rate holds only if that H is carried off.", "Its reaction energy is that of a lower form of the product, to which no way was calculated."]}}, "other_reactions": [{"equation": "aniline → C₆H₆N* + H*, by C–H scission", "r²SCAN+rVV10": {"reaction_energy_eV": -3.14}}]}, "SiO₂": {"cell": "1.45 nm², 101 atoms before the gas, 1×1 k-points and 540 eV", "whole_molecule": {"held_by": "1 hydrogen bond between its N and the face's H", "shortest_distances_Å": {"its N to the face's H": 1.73}, "bader_charge_of_the_bound_molecule_e": 0.11, "binding_energy_eV": {"r²SCAN+rVV10": -1.13, "rev-vdW-DF2": -1.03, "optB88-vdW": -1.3, "HSE06-D3(BJ)": -1.16, "ωB97M-V": -1.17, "spread": "0.27 eV (24%)"}, "vibrations": "calculated", "desorption": {"log10_prefactor_per_second_at_250_C": 17.4, "log10_rate_constant_per_second": {"r²SCAN+rVV10": [5.1, 7.5, 9.0], "rev-vdW-DF2": [6.3, 8.5, 9.9], "optB88-vdW": [3.1, 5.8, 7.7], "HSE06-D3(BJ)": [4.7, 7.2, 8.8], "ωB97M-V": [4.7, 7.1, 8.7], "spread": [3.2, 2.7, 2.2]}}}, "fastest_reaction_by_r²SCAN+rVV10_at_250_C": {"equation": "OH* + aniline → NHPh* + H₂O", "doubts": ["Some of these results are doubtful; see the notes after them."], "sort": "condensation of its N–H with the face's O–H group", "lengths_at_its_top_Å": {"N–H, parting": 1.34, "O–H, parting": 1.34, "Si–N, forming": 1.85, "H–O, forming": 1.18}, "desorption_barrier_of_the_by_product_eV": {"r²SCAN+rVV10": 0.5, "rev-vdW-DF2": 0.38, "optB88-vdW": 0.46, "HSE06-D3(BJ)": 0.39, "ωB97M-V": 0.47, "spread": "0.12 eV (24%)"}, "vibrations": "calculated", "log10_prefactor_per_second_at_250_C": 11.8, "notes_on_the_results": {"doubts": ["An approximate top stands in for its transition state, so its rate is rough.", "Its top is a saddle that a separate search of ours found, and wasn't converged again here."]}}, "other_reactions": [{"equation": "aniline → NHPh* + H*, by N–H scission, opening one of the face's Si–O bonds", "r²SCAN+rVV10": {"reaction_energy_eV": -0.46}, "notes_on_the_results": {"doubts": ["At 250 °C its product mostly falls back."]}}]}}, "inhibitor_layers": {"Ru(0001)": {"form": "a layer of C₆H₆N from aniline, held by N–Ru and C–Ru bonds (aniline → C₆H₆N* + ½ H₂)", "molecules_in_the_cell": 3, "molecules_per_nm2": 1.9, "height_Å": 2.6, "bonds_to_the_face": {"N–Ru": {"for_each_molecule": 1.0, "mean_Å": 2.14}, "C–Ru": {"for_each_molecule": 4.7, "mean_Å": 2.28}}, "share_of_the_face_hidden_from_above": 0.74, "widest_opening_from_above_Å": 3.6, "widest_opening_with_one_missing_Å": 6.8, "energy_of_adding_the_first_eV": {"r²SCAN+rVV10": -2.85, "rev-vdW-DF2": -2.47, "optB88-vdW": -2.26, "spread": "0.59 eV (21%)"}, "loss_by_H₂": {"equation": "C₆H₆N* + H₂ → aniline + H*", "doubts": ["Some of these results are doubtful; see the notes after them."], "note": "In r²SCAN+rVV10 its top is crossed far faster than this, and the rate is set by the escape of what leaves.", "reaction_energy_with_the_by_product_adsorbed_eV": {"rev-vdW-DF2": -0.86, "optB88-vdW": -0.77}, "reaction_energy_with_the_by_product_in_the_gas_eV": {"r²SCAN+rVV10": 1.84, "rev-vdW-DF2": 1.58, "optB88-vdW": 1.45, "spread": "0.39 eV (21%)"}, "vibrations": "calculated", "log10_rate_per_molecule_per_second": {"r²SCAN+rVV10": [-14.5, -9.3, -6.3], "rev-vdW-DF2": [-10.7, -6.8, -4.2], "optB88-vdW": [-9.2, -5.6, -3.2], "spread": [5.3, 3.7, 3.1]}, "notes_on_the_results": {"doubts": ["The layer is crowded, in that its weakest molecule gains 0.5 eV less than a lone one in r²SCAN+rVV10. Any one molecule's loss can relieve that, so a fast loss may only thin the layer."]}}}, "SiO₂": {"form": "a layer of C₆H₆N from aniline, held by N–Si bonds, in place of some of the face's OH (aniline + OH* → C₆H₆N* + H₂O)", "molecules_in_the_cell": 5, "molecules_per_nm2": 3.4, "height_Å": 3.9, "bonds_to_the_face": {"N–Si": {"mean_Å": 1.7}}, "hydrogen_bonds": {"the face's O–H to its N": {"for_each_molecule": 0.2, "mean_Å": 1.78}, "its N–H to the face's O": {"for_each_molecule": 0.2, "mean_Å": 2.17}}, "share_of_the_face_hidden_from_above": 0.81, "widest_opening_from_above_Å": 3.2, "widest_opening_with_one_missing_Å": 4.3, "energy_of_adding_the_first_eV": {"r²SCAN+rVV10": 0.11, "rev-vdW-DF2": 0.12, "optB88-vdW": -0.07, "HSE06-D3(BJ)": -0.05, "ωB97M-V": 0.0, "spread": "0.19 eV (173%)"}, "notes_on_the_results": {"doubts": ["By r²SCAN+rVV10 this form wouldn't be taken up in 100 s at 100 Pa and then stay for a second, between 100 and 300 °C, so the layer may not form.", "At 200 °C, with the inhibitor at 100 Pa and what it gives off at 0.1 Pa, this layer's free energy is about 0.4 eV a cell above that of a layer of 1 molecule, by r²SCAN+rVV10 and a lone molecule's thermal terms. So it would fill only with more of the inhibitor, or less of that gas."]}}}, "precursor_on_a_full_layer": {"Ru(0001)": {"cell": "1.57 nm², with 139 atoms in the slab and its layer, 2×2 k-points and a cutoff of 510 eV", "not_searched": ["No further reaction was searched, since in the learned potential the precursor reacts freely with the face itself."], "whole_molecule": {"held_by": "no bond or hydrogen bond, going by distances", "shortest_distances_Å": {"its H to the face's Ru": 2.75}, "height_of_its_Ni_above_the_undisturbed_layer's_highest_heavy_atom_Å": 2.7, "bader_charge_of_the_bound_molecule_e": -0.04, "binding_energy_eV": {"r²SCAN+rVV10": -0.89, "rev-vdW-DF2": -0.75, "optB88-vdW": -0.95, "spread": "0.20 eV (22%)"}, "vibrations": "estimated", "desorption": {"log10_prefactor_per_second_at_250_C": 16.7, "log10_rate_constant_per_second": {"r²SCAN+rVV10": [7.3, 9.2, 10.3], "rev-vdW-DF2": [9.1, 10.6, 11.6], "optB88-vdW": [6.7, 8.6, 9.9], "spread": [2.4, 2.0, 1.7]}}}}, "SiO₂": "It wasn't calculated, since this layer isn't shown to stay at any of these temperatures, by any of the methods."}, "precursor_on_a_layer_with_one_molecule_missing": {"Ru(0001)": {"cell": "1.57 nm², with 126 atoms in the slab and its layer, 2×2 k-points and a cutoff of 510 eV", "whole_molecule": {"held_by": "bonding of its Ni to the face's Ru and bonding of its C to the face's Ru", "shortest_distances_Å": {"its C to the face's Ru": 2.18, "its Ni to the face's Ru": 2.37}, "height_of_its_Ni_above_the_undisturbed_layer's_highest_heavy_atom_Å": -0.3, "bader_charge_of_the_bound_molecule_e": -0.84, "binding_energy_eV": {"r²SCAN+rVV10": -3.29, "rev-vdW-DF2": -3.22, "optB88-vdW": -2.97, "spread": "0.32 eV (10%)"}, "vibrations": "estimated", "desorption": {"log10_prefactor_per_second_at_250_C": 19.8, "log10_rate_constant_per_second": {"r²SCAN+rVV10": [-19.2, -11.7, -6.6], "rev-vdW-DF2": [-18.3, -11.0, -6.0], "optB88-vdW": [-15.3, -8.5, -4.0], "spread": [3.9, 3.2, 2.6]}}}, "fastest_reaction_by_r²SCAN+rVV10_at_250_C": {"equation": "NiCp₂ → C₁₀H₉Ni* + H*, by C–H scission", "sort": "scission of one of its C–H bonds", "lengths_at_its_top_Å": {"C–H, parting": 1.57}, "reaction_energy_eV": {"r²SCAN+rVV10": -3.61, "rev-vdW-DF2": -3.53, "optB88-vdW": -3.27, "spread": "0.34 eV (9%)"}, "vibrations": "estimated", "log10_prefactor_per_second_at_250_C": 13.0, "notes_on_the_results": {"doubts": ["Its own way in had a hump, which isn't counted, since in the learned potential another pose gets to the face more easily. No path between the two was searched."]}}, "other_reactions": [{"equation": "[C₆H₅N]H* + NiCp₂ → [C₆H₅N]Ni(C₅H₅)* + CpH, where the inhibitor's group is in square brackets", "r²SCAN+rVV10": {"reaction_energy_with_the_by_product_in_the_gas_eV": -1.01}, "notes_on_the_results": {"doubts": ["Its own way in had a hump, which isn't counted, since in the learned potential another pose gets to the face more easily. No path between the two was searched."]}}]}, "SiO₂": "It wasn't calculated, since this layer isn't shown to stay at any of these temperatures, by any of the methods."}, "comparison": {"about": "These are calculated steps on ideal slabs, and no forecast of whether or where a film grows, even where the methods agree. A rule that we built on such steps called 22 of 50 published cases of selective deposition rightly (44%), where always saying “no selectivity” gets 25. What follows comes from the same states as the rates above. The precursor's uptake is how often an empty site gains it for at least a second. Where the bound molecule stays that long, every collision is assumed to count, less any that a calculated saddle before that state turns back. Otherwise it's the collisions times the chance of its likeliest reaction that leaves its central atom there. It has a range where a product can fall back or carry that atom off, or where the whole molecule, if it ignored its neighbours, would fill most sites but leaves within a second, as the further step that uses that state up takes a second or no time. Where r²SCAN+rVV10 has a by-product leave within that second, its calculated exit is the further step, and gives no range. By our own criterion the inhibitor stays where a lone molecule takes the layer's form within 100 s at 100 Pa, and then can't return to the gas within a second. A form that loses an H to a metal, or an acidic one to a bare metallic nitride's N or a metal's adsorbed O (whose hop to the metal is assumed), stays instead unless it's over 0.2 eV uphill in free energy, with that H adsorbed or gone as H₂ at 0.1 Pa, and always where we lack the H's energy. The layer is then taken to be complete, unless heat removes one of its molecules, or takes one over the top of a scission on a metal (other than a β hydrogen's), within a second, which may only thin it, and the precursor then has no rate. Nor has it where a form that wouldn't last crosses such a top, or loses one of two fragments other than H, sooner than it returns to the gas. Otherwise, where no form stays the surface is taken to be clean, though a few molecules may still break there, and where only another form does, whose layer wasn't calculated, the precursor has no rate. A layer is full by our own cut-off on what a further molecule gains, and a missing molecule's site is as it was before the inhibitor came. Further bonds, cross-links and reactions of a molecule's leftover ligands are left out, and only a few sorts of loss were searched. A form that has given off a by-product is assumed not to return, though on a hydroxylated oxide it might, by taking a neighbouring OH's proton.", "the_inhibitor's_fate": {"Ru(0001)": {"note": "These leave out its decomposition, which has no calculated rate.", "r²SCAN+rVV10": ["stays unless it decomposes", "stays unless it decomposes", "stays unless it decomposes"], "rev-vdW-DF2": ["stays unless it decomposes", "stays unless it decomposes", "stays unless it decomposes"], "optB88-vdW": ["stays unless it decomposes", "stays unless it decomposes", "stays unless it decomposes"]}, "SiO₂": {"r²SCAN+rVV10": ["reacts too slowly to stay", "reacts too slowly to stay", "reacts too slowly to stay"], "rev-vdW-DF2": ["reacts too slowly to stay", "reacts too slowly to stay", "reacts too slowly to stay"], "optB88-vdW": ["reacts too slowly to stay", "reacts too slowly to stay", "reacts too slowly to stay"], "HSE06-D3(BJ)": ["reacts too slowly to stay", "reacts too slowly to stay", "reacts too slowly to stay"], "ωB97M-V": ["reacts too slowly to stay", "reacts too slowly to stay", "reacts too slowly to stay"]}}, "log10_of_the_precursor's_uptake_on_Ru(0001)_over_that_on_SiO₂": {"without the inhibitor": {"r²SCAN+rVV10": [6.2, 5.8, 5.4], "rev-vdW-DF2": [7.0, 6.4, 6.0], "optB88-vdW": [3.7, 3.7, 3.7], "spread": [3.3, 2.7, 2.3]}}, "at_250_C": {"the inhibitor": "By r²SCAN+rVV10, on Ru(0001) the inhibitor stays unless it decomposes, and on SiO₂ it reacts too slowly to stay. On Ru(0001) one more molecule would still lower the free energy, by about 0.2 eV, so a real layer may be denser, and may block better. On Ru(0001) no rate is given for the layer's loss by heat. On SiO₂ the inhibitor would react in about 10^4.9 s, so a longer dose or a slightly lower barrier would leave some of it. On SiO₂ the inhibitor's own barrier is rough, as its top is no saddle.", "without the inhibitor": "By r²SCAN+rVV10, on Ru(0001) the precursor binds by 4.0 eV and stays, and is assumed to be taken up at every collision, which is an upper limit, as any barrier on its way in is left out. On Ru(0001) its bound state already has a bond far longer than in the gas, and so is partly reacted. On SiO₂ the precursor is taken up by reacting (O–H* + NiCp₂ → O–Ni(C₅H₅)* + CpH), at about 10^-2 s⁻¹. Its calculated uptake is at least tenfold faster on Ru(0001) by all 3 methods. It's over 1 s⁻¹ on both by optB88-vdW."}}, "run_times": {"about": "Measured hours of all the calculations that this pair draws on, most of which other records share. A card is a GPU.", "programs": ["dft", "dft", "PET-MAD-S 1.6.0", "simple-dftd3 1.7"], "r²SCAN+rVV10": {"core_hours": 1977.34}, "rev-vdW-DF2": {"core_hours": 196.0}, "optB88-vdW": {"core_hours": 177.78}, "HSE06-D3(BJ)": {"core_hours": 20.51, "card_hours": 0.09}, "ωB97M-V": {"core_hours": 21.46, "card_hours": 0.16}, "searches, and other runs": {"core_hours": 449.33, "card_hours": 0.23}}}